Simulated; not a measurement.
{"formula": "Cs2La2CeS6", "space_group": "C2/m", "property": "effective masses", "method": {"name": "r²SCAN+rVV10 without spin–orbit coupling or phonons, as the bare bands' conductivity masses, averaged over each edge's carriers at 300 K", "program": "The DFT code and BoltzTraP2 26.3.1"}, "notes": ["A carrier's mass is the harmonic mean over directions.", "The distance to the next band is the least at one k-point, among the states within 0.1 eV of the edge.", "A density-of-states mass gives the effective density of states at 300 K, and can lie under the conductivity mass where a band isn't parabolic.", "Values are capped at 50 mₑ. A heavier mass is only rough, and the interpolation's noise can make it far too light.", "Coordinates of k are in the reciprocal axes of the conventional cell.", "The remaining notes are on the crystal's structure and ground state.", "r²SCAN leaves the 4f electron of trivalent Ce at the Fermi level, which can make an insulator a metal. A partly filled 4f shell has several states in r²SCAN, and a calculation can end in one that is up to 0.1 eV per atom above the lowest.", "The gap in r²SCAN+rVV10 is typically 20 to 30% too narrow, by our tests."], "caution": "Some of these results are doubtful; see the notes after them.", "structure": {"cell": {"a": 7.332, "b": 12.617, "c": 8.477, "beta": 106.99}, "sites": [["Cs", "4g", 0, 0.17, 0], ["La", "4h", 0, 0.3342, 0.5], ["Ce", "2c", 0, 0, 0.5], ["S", "4i", 0.253, 0, 0.3188], ["S", "8j", 0.2195, 0.1602, 0.6809]], "relaxed_in": "r²SCAN+rVV10", "starting_structure": "a calculated one from the Alexandria database"}, "values": {"electron_mass_mₑ": "over 50", "electron_masses_by_direction_mₑ": {"along b": "over 50", "along a": "over 50", "normal to the ab plane": "over 50"}, "electron_density_of_states_mass_mₑ": 33, "effective_density_of_conduction_states_at_300_K_per_cm3": 4.8e+21, "conduction_bottom_at": "zone-boundary point k = (0, 1, 0)", "distance_to_the_next_conduction_band_eV": 0.14, "hole_mass_mₑ": 2.1, "hole_masses_by_direction_mₑ": {"at 16° from a": 1.5, "along b": 1.7, "at 16° from the normal to the ab plane": 6.2}, "hole_density_of_states_mass_mₑ": 3.5, "effective_density_of_valence_states_at_300_K_per_cm3": 1.7e+20, "valence_top_at": "zone-boundary point k = (0, 1, 0)", "distance_to_the_next_valence_band_eV": 0.09}, "ground_state": {"method": "r²SCAN+rVV10", "program": "dft", "energy_above_hull_meV_per_atom": 42, "magnetic_order": "none"}, "notes_on_the_results": {"notes": ["Electrons, whose edge lies at the zone-boundary point k = (0, 1, 0): 2900 mₑ along b, 3100 along a and 40000 normal to the ab plane, with a harmonic mean of 4300. Their density-of-states mass, with all bands and valleys, is 33.4 mₑ. At the edge's own wavevector, the next band lies 0.14 eV higher. Among the states within 0.1 eV of the edge, that vertical distance is no smaller.", "With spin–orbit coupling the conduction bottom is at Γ, so the electrons' masses may differ from these.", "The gap of these bands, 1.47 eV, is well under HSE06's with spin–orbit coupling, 2.46, so their edges may be other states than the real ones, or have other shapes.", "The conduction band may be cerium's 4f, which r²SCAN misplaces.", "The remaining notes are on the crystal's structure and ground state.", "Its Ce comes out tetravalent, with no moment, which is doubtful in a compound without N, O, F or Cl: in our tests Ce was trivalent in all 30 such compounds that had a gap and a measured structure, though most of their formulas ask for that. So the real crystal, if it exists, may have moments on Ce, and then a narrower gap or none, whatever the method's usual error."], "on_the_method": {"known_error": "We have no test on bands as narrow as its electrons', whose masses depend strongly on the functional, and whose real carriers often hop as small polarons."}}, "run_times": {"this_property": ["r²SCAN+rVV10 single point with band energies, 5 runs (11 atoms, 24 k-points): from 19 s to 39 s (both of those: bands at 320 k-points) on 16 vCPUs (Intel Xeon), summing to 2.1 min.", "r²SCAN+rVV10 single point with band energies (11 atoms, 24 k-points, bands at 1 k-point): 15 s on 4 vCPUs (Intel Xeon).", "BoltzTraP2, band interpolation and Boltzmann transport (11 atoms, 13 bands, 527 irreducible k-points): 7 s on 4 vCPUs (AMD EPYC).", "Together these used 35 vCPU-minutes."]}}